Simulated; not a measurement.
{"formula": "NiAs2O6", "space_group": "P-31m", "property": "refractive index and optical absorption", "method": {"name": "r²SCAN+U by independent particles, moved to HSE06's gap, without excitons, local fields, phonons or spin–orbit coupling", "program": "dft", "known_error": "We have no test on magnets, and in our tests on 54 other crystals with direct gaps over 1.2 eV, it missed the refractive index measured below the gap by 3% on average."}, "notes": ["In a magnet one shift for all transitions is crude, and those within an ion's own shell, which colour many such crystals, are missing.", "The onsets share the error of HSE06's gap. In our tests on 44 magnetic insulators of 3d metals, HSE06 missed the measured gap, mostly an edge of absorption, by 0.7 eV on average, and was usually too wide.", "The remaining notes are on the crystal's structure and ground state.", "In our tests on oxides of divalent Mn or Ni, the gap in r²SCAN with a U was mostly too narrow, by up to 1.8 eV.", "r²SCAN+U can choose the wrong magnetic order, or give one to a crystal that really has none."], "structure": {"cell": {"a": 4.774, "c": 4.449}, "sites": [["Ni", "1a", 0, 0, 0], ["As", "2d", "1/3", "2/3", 0.5], ["O", "6k", 0.3621, 0, 0.2737]], "relaxed_in": "r²SCAN+U (U = 2.4 eV on Ni)", "starting_structure": "a calculated one from the Materials Project"}, "values": {"refractive_index_at_long_wavelengths": 1.94, "electronic_permittivity": 3.75, "refractive_index_at_589_nm": 1.96, "refractive_index_at_589_nm_by_polarisation": {"across c": 1.98, "along c": 1.92}, "birefringence_at_long_wavelengths": 0.063, "birefringence_at_589_nm": 0.064, "abbe_number": 48, "onset_of_direct_absorption_at_1_per_μm_eV": 5.07, "onset_above_band_gap_eV": 0.43, "onset_of_direct_absorption_at_10_per_μm_eV": 5.6, "direct_absorption_at_589_nm_per_μm": 0, "efficiency_of_an_ideal_solar_cell_0.5_μm_thick_by_direct_absorption_percent": 0.0}, "ground_state": {"method": "r²SCAN+U", "program": "dft", "energy_above_hull_meV_per_atom": 0, "magnetic_order": "antiferromagnetic"}, "notes_on_the_results": {"notes": ["Every transition is moved up by 1.26 eV, which makes the least direct gap 5.02 eV, as in HSE06. The band gap in HSE06 is 4.64 eV, and without phonons nothing is absorbed between the two.", "The transition across r²SCAN+U's least direct gap is allowed: its Kane energy 2|p|²/m is 1.7 eV, as a mean over polarisations (0.00 across c and 5.1 along c).", "Some polarisation reaches 1 per μm at 5.02 eV, and at 5.44 eV all of them do, a spread of 0.42 eV. By axis, it is first reached at 5.44 eV across c and 5.02 eV along c.", "Up to 12 eV, the mean ε₂, smoothed, has peaks of 2.5 at 6.3 eV, 3.1 at 7.6 eV and 2.0 at 8.7 eV."]}, "run_times": {"this_property": ["HSE06 single point with band energies (18 atoms, 48 k-points, bands at 2 k-points, spin-polarised): 81 s on 16 vCPUs (Intel Xeon).", "r²SCAN+U single point with independent-particle optics, 2 runs (18 atoms, 320 k-points, spin-polarised): 19 s (1 k-point for the optics, 38 empty bands) and 4.8 min (54 empty bands) on 16 vCPUs (AMD EPYC).", "Together these used 1.7 vCPU-hours."]}}